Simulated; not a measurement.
{"formula": "Rb2CuZnF6", "space_group": "I4/mmm", "property": "relaxed structure and formation energy", "method": {"name": "r²SCAN", "program": "dft", "known_error": "On oxides and halides in our tests, it missed measured formation enthalpies by 0.07 eV per atom and volumes by 1% on average. Its competing phases and elements may have used any of our builds. Put on one zero, their energies agreed within 0.13 meV per atom in nine of ten, but about one magnetic run in fifty ended in another state."}, "notes": ["A learned potential took the relaxation's first steps, and DFT finished it. No distortion of lower symmetry was looked for, except any that an order of spins or orbitals brings, so the crystal may be unstable against one.", "The hull is built from a list of measured and predicted phases of these elements, in the same method. Most of those were relaxed by a learned potential and then loosely by DFT, which in a few left the potential's cell as it was.", "In our tests the cohesive energies of 22 transition metals missed by 0.4 eV per atom on average, and a compound carries its elements' errors in proportion.", "A label such as F1 counts that element's sites, in the structure's order.", "The formation energy is relative to bcc Rb, fcc Cu, hcp Zn and F₂ molecules.", "Our list of phases has no other structure of this formula, so none was compared.", "Its gap is called direct or indirect in the zone of the magnetic cell, which is twice as large as the crystal's primitive cell and folds its bands.", "r²SCAN can choose the wrong magnetic order, or give one to a crystal that really has none."], "caution": "Some of these results are doubtful; see the notes after them.", "structure": {"cell": {"a": 5.708, "c": 8.689}, "sites": [["Rb", "4d", 0, 0.5, 0.25], ["Cu", "2a", 0, 0, 0], ["Zn", "2b", 0, 0, 0.5], ["F", "4e", 0, 0, 0.2775], ["F", "8h", 0.2382, 0.2382, 0]], "relaxed_in": "r²SCAN", "before_relaxation": {"source": "a calculated one from the Alexandria database", "space_group": "I4/mmm", "cell": {"a": 5.808, "c": 8.986}, "sites": [["Rb", "4d", 0, 0.5, 0.25], ["Cu", "2a", 0, 0, 0], ["Zn", "2b", 0, 0, 0.5], ["F", "4e", 0, 0, 0.2836], ["F", "8h", 0.2365, 0.2365, 0]]}}, "values": {"formation_energy_eV_per_atom": -2.588, "energy_above_hull_meV_per_atom": 10, "cohesive_energy_eV_per_atom": 3.8, "band_gap_eV": 1.53, "gap_is_direct": false, "least_direct_gap_eV": 1.63, "density_g_per_cm3": 4.86, "volume_Å3_per_atom": 14.15, "magnetic_order": "antiferromagnetic", "kind_of_order_is_decided_in_this_method": true, "net_moment_μB_per_formula_unit": 0.0, "dimensions_of_bonding": 3, "is_polar": false, "nearest_neighbours_Å": {"Cu–F": 1.92, "Zn–F": 1.93, "Rb–F": 2.86}, "neighbours": {"Rb": "12 F (4 at 2.86 and 8 at 2.97 Å) [RbF₁₂ cuboctahedron]", "Cu": "6 F (4 at 1.92 and 2 at 2.41 Å) [CuF₆ octahedron, uneven bonds]", "Zn": "6 F (2 at 1.93 and 4 at 2.11 Å) [ZnF₆ octahedron]", "F1": "1 Zn at 1.93 Å, 1 Cu at 2.41 Å (Zn–F–Cu 180°) and 4 Rb at 2.86 Å", "F2": "1 Cu at 1.92 Å, 1 Zn at 2.11 Å (Cu–F–Zn 180°) and 4 Rb at 2.97 Å"}, "shortest_distances_of_other_pairs_Å": {"Rb–Cu": 3.59, "Rb–Zn": 3.59}, "lowest_mixture_of_other_formulas": [{"formula": "RbCuF3", "space_group": "I4/mcm", "share_of_atoms": 0.5, "formation_energy_eV_per_atom": -2.38, "structure_is_from": "the Materials Project"}, {"formula": "RbZnF3", "space_group": "Pm-3m", "share_of_atoms": 0.5, "formation_energy_eV_per_atom": -2.817, "structure_is_by_analogy": true}], "energy_above_that_mixture_meV_per_atom": 10}, "notes_on_the_results": {"notes": ["Through its 6 F, Cu shares corners with 6 Zn. Through its 6 F, Zn shares corners with 6 Cu. That count leaves out Rb.", "Without a U, the gap in r²SCAN of a compound with moments on an open d shell can be several times too narrow."]}, "run_times": {"relaxation_and_ground_state": ["The learned potential PET-MAD, first guess at the structure, which DFT may not use (10 atoms): 12 s on 4 vCPUs (AMD EPYC).", "r²SCAN single point, 9 runs: from 5 s (10 atoms, 75 k-points, light settings) to 17 s (10 atoms, 432 k-points, spin-polarised) on 4 vCPUs (Intel Xeon), summing to 1.7 min.", "r²SCAN single point (20 atoms, 216 k-points, spin-polarised): 26 s on 16 vCPUs (Intel Xeon).", "r²SCAN relaxation (10 atoms, 75 k-points, spin-polarised, 6 steps): 19 s on 4 vCPUs (Intel Xeon).", "r²SCAN single point with band energies, 2 runs (20 atoms, 216 k-points, spin-polarised): 23 s (bands at 21 k-points) and 32 s (bands at 59 k-points) on 16 vCPUs (Intel Xeon).", "Together these used 30 vCPU-minutes."]}}